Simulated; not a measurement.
{"step": "Ru(PhEt)* + O* → Ru(cyclo[C(CHCH3)CHCHCHCHCH])* + OH*", "abbreviations": {"PhEt": "ethylbenzene, C8H10"}, "face": "Ru(10-11)", "about": "Part of a network of reactions for the thermal atomic layer deposition of Ru on itself. The slab was cut from the crystal at rev-vdW-DF2's lattice (a = 2.711, c = 4.276 Å), and is 6.5 Å thick, with its lowest 50% of atoms held. In rev-vdW-DF2 its surface energy is 10% above that of the lowest face that was tried, (0001). In rev-vdW-DF2's tests of this slab with Cl, CO and an adatom, a finer k-mesh than the energies' moved an energy of adsorption by up to 0.02 eV (1.0%), a wider cell (where the site was the same) by 0.008 eV (0.4%), and more held layers by 0.09 eV (4.8%), where the percentages are of those energies' mean size.", "method": "Plane-wave PAW DFT in our DFT code. rev-vdW-DF2 made the structures and vibrations, from starts that learned potentials proposed, and r²SCAN+rVV10, optB88-vdW and RPBE are single points on those structures. optB88-vdW is close kin to rev-vdW-DF2, so their agreement shows little, and RPBE has no dispersion, so it binds large fragments too weakly. A star marks what is adsorbed. Each fragment is alone in its cell on a clean face, where a film that grows is crowded and rough. Energies are electronic, with no zero-point energy unless they say so. The slab is Ru96, with its lowest 48 atoms held, in a cell of 1.59 nm² by 25 Å, with a dipole correction. Its k-mesh is 2×2 shifted for structures and 2×2 shifted for energies, which are extrapolated from a Gaussian smearing of 0.2 eV. Each energy had a search for lower electronic states. rev-vdW-DF2's also tested for a magnet, and the other methods have spin only where it found one. Wavenumbers are with the slab held still, so by the reduced mass the stretch of a bond to one of its atoms is too low, by up to about half where that atom is much the lighter. Reactants and products are each at their lowest found, and apart, from runs that aren't among those timed here. Atoms count as bonded within 1.22 times the sum of their covalent radii plus 0.1 Å, and hollows of different stacking aren't told apart.", "search": "The learned potential PET-MAD began 18 scans and 40 guesses with the bonds half made, and refined the lowest, which it also tried at 24 other places. Another learned potential climbed from 32 copies of the lowest tops. DFT tried 4 of the lowest paths, and a lower one may exist. Moves between sites and conformers are taken to be faster than the step. One calculator jumped between all these structures, which is the likely cause of any warning on its trajectory's energy.", "known_errors": ["Against 15 barriers of small molecules on Ru, Rh, Ir and NiAl, derived from measurements (three are those of functionals that match molecular beams, one of them RPBE), the mean absolute error was 0.41 eV (46% of the mean size) in rev-vdW-DF2, 0.50 (55%) in r²SCAN+rVV10, 0.35 (39%) in optB88-vdW and 0.16 (18%) in RPBE. On average rev-vdW-DF2 put the 7 from the gas 0.56 eV (77%) too low, the 5 splittings on the surface 0.29 eV (31%) too low and the 3 recombinations 0.28 eV (22%) too high. In rev-vdW-DF2, 29 differences between them of over 0.2 eV (0.87 on average) were 58% off, and 86% had the right sign. So rev-vdW-DF2 missed our pass mark (0.2 eV and 25%, with differences under 50% off and 85% right in sign). RPBE met it. Trends between faces are barely tested. No measured case had a halogen, a precursor or a large ligand, or was on Mo or a silicide.", "In all 26 whole reactions that were checked against tabulated enthalpies (of metal halides, carbonyls and RuO₄), all four methods put the way from the gaseous precursor to the film too far uphill, by a mean 1.6 to 1.9 eV a molecule (47% to 57% of the mean size). Their spread doesn't show this error, and how it's shared among the steps is unknown.", "A random 162 steps were searched again on PET-MAD alone, about three times as hard and from another seed. In rev-vdW-DF2 its top was over 0.1 eV lower (about 14% of a typical barrier) in 24, and that much higher in 11. Only 10 of the lower ones were converged saddles that lead to the products, and those were at most 0.5 eV lower.", "As a test of the program alone, VASP made r²SCAN+rVV10 single points on the same structures for 1099 steps of smaller fragments without spin. Its barriers differed from our DFT code's by a mean 0.004 eV (0.6% of their mean size), and by at most 0.03."], "outcome": "The top is a saddle that was converged on DFT's forces, with a negative curvature along its mode. DFT relaxations from its two sides gave the structures before and after it. Those could stop at 0.05 eV/Å, so either may be a shelf and no true minimum.", "top_above_the_reactants_eV": {"rev-vdW-DF2": 1.22, "r²SCAN+rVV10": 1.26, "optB88-vdW": 1.23, "RPBE": 1.24, "range": "0.04 eV, 3% of their mean size (0.04 eV without RPBE)"}, "reaction_energy_eV": {"rev-vdW-DF2": -0.25, "r²SCAN+rVV10": -0.39, "optB88-vdW": -0.07, "RPBE": 0.57, "range": "0.96 eV, 300% of their mean size (0.32 eV without RPBE)", "signs": "differ, but only by RPBE's"}, "rates": {"about": "By transition-state theory, at kT/h over the highest in free energy of the top and the two sides, with no tunnelling, diffusion or count of equivalent paths. Where two fragments meet, a constant is per site, and is to be multiplied by both coverages. The adsorbate's atoms vibrate harmonically on a rigid slab, with imaginary modes and those under 50 cm⁻¹ raised to that, which understates the entropy of what is loosely bound.", "°C": [200, 300, 400], "forward": {"rev-vdW-DF2_zero_point_change_to_the_top_eV": -0.12, "rev-vdW-DF2_prefactor_over_the_top_at_300_°C_per_s": "4.7e+12", "log10_rate_constant_per_s": {"rev-vdW-DF2": [0.9, 3.0, 4.5], "r²SCAN+rVV10": [0.4, 2.6, 4.2], "optB88-vdW": [0.8, 2.9, 4.4], "RPBE": [0.7, 2.8, 4.4], "range": [0.5, 0.4, 0.3], "range_without_RPBE": [0.5, 0.4, 0.3]}}, "backward": {"rev-vdW-DF2_zero_point_change_to_the_top_eV": -0.01, "rev-vdW-DF2_prefactor_over_the_top_at_300_°C_per_s": "2.6e+13", "log10_rate_constant_per_s": {"rev-vdW-DF2": [-2.1, 0.6, 2.5], "r²SCAN+rVV10": [-4.2, -1.1, 1.1], "optB88-vdW": [-0.3, 2.1, 3.8], "RPBE": [6.3, 7.6, 8.4], "range": [10.5, 8.7, 7.3], "range_without_RPBE": [3.9, 3.2, 2.7]}}}, "in_rev-vdW-DF2": {"apart": {"Ru(PhEt)*": "Ru to 4 Ru", "O*": "O to 3 Ru", "Ru(cyclo[C(CHCH3)CHCHCHCHCH])*": "Ru to 5 Ru; C to 1 Ru (×5); C to 2 Ru", "OH*": "O to 3 Ru"}, "along_the_path": {"before": {"eV_against_the_top_on_the_structures_mesh": -1.29, "parting_C6–H7_Å": 1.1, "forming_H7–O20_Å": 2.28, "bonded": "Ru to 4 Ru; O to 3 Ru"}, "top": {"eV_against_the_top_on_the_structures_mesh": 0.0, "parting_C6–H7_Å": 1.67, "forming_H7–O20_Å": 1.06, "bonded": "Ru to 4 Ru; O to 3 Ru"}, "after": {"eV_against_the_top_on_the_structures_mesh": 0.0, "parting_C6–H7_Å": 1.82, "forming_H7–O20_Å": 1.02, "bonded": "Ru to 4 Ru; O to 3 Ru"}}, "at_the_top": {"bonds_to_the_slab_Å": {"Ru1–Ru(s)": [2.5, 2.54, 2.61, 2.64], "O20–Ru(s)": [2.08, 2.09, 2.27]}, "own_bonds_Å": {"C2–C6": 1.51, "C6–C9": 1.4, "Ru1–C10": 2.33, "C9–C10": 1.45, "Ru1–C12": 2.28, "C10–C12": 1.42, "Ru1–C14": 2.26, "C12–C14": 1.42, "Ru1–C16": 2.25, "C14–C16": 1.42, "Ru1–C18": 2.31, "C9–C18": 1.45, "C16–C18": 1.42}, "bader_charge_e": -0.46, "bader_charges_e": {"Ru1": 0.24, "C2": 0.03, "C6": -0.12, "C9": -0.0, "C10": -0.11, "C12": -0.07, "C14": -0.08, "C16": -0.08, "C18": -0.1, "O20": -1.03}, "work_function_eV": {"clean": 5.2, "with_it": 4.43}, "d_band_centre_of_the_bonded_atoms_when_clean_eV": -1.38, "largest_move_of_a_slab_atom_Å": 0.1, "wavenumbers_cm-1": "169i 44 61 74 107 116 136 147 164 217 227 250 262 301 314 390 427 485 501 524 573 603 670 766 783 834 858 895 911 925 949 969 985 994 1010 1020 1076 1129 1140 1203 1280 1339 1360 1374 1400 1429 1440 1454 1458 1482 1979 2889 2930 3014 3031 3078 3083 3098 3103 3117", "structure_Å": "Ru1 0.00 0.00 1.60; C2 4.15 -0.37 3.95; H3 5.14 0.09 4.08; H4 3.93 -0.96 4.86; H5 4.24 -1.09 3.12; C6 3.10 0.68 3.68; H7 3.83 1.20 2.27; H8 3.28 1.69 4.05; C9 1.76 0.33 3.48; C10 1.30 -1.02 3.24; H11 2.04 -1.81 3.08; C12 -0.05 -1.40 3.40; H13 -0.33 -2.45 3.32; C14 -1.05 -0.41 3.56; H15 -2.10 -0.69 3.65; C16 -0.67 0.96 3.52; H17 -1.43 1.74 3.55; C18 0.70 1.31 3.38; H19 0.96 2.37 3.33; O20 4.41 1.35 1.40; Ru(s) 1.81 0.16 -0.27; Ru(s) 0.09 -1.89 -0.23; Ru(s) -0.15 1.94 0.04; Ru(s) -1.99 -0.26 0.06; Ru(s) 3.56 2.26 -0.27; Ru(s) 6.15 1.89 0.04; Ru(s) 4.41 -0.21 0.01"}}, "notes": ["Whatever has over nine atoms other than H is in a wider cell than the rest. Each energy is taken against its own cell's clean slab."], "doubts": ["Some of these results are doubtful; see the notes after them."], "notes_on_the_results": {"doubts": ["Ru(cyclo[C(CHCH3)CHCHCHCHCH])* has a ring that lies on the slab, and holds its Ru by only one carbon, so it's well on the way to splitting."]}, "run_times": ["a search for a fragment's poses with the learned potential PET-MAD (115 atoms): 690 s on 16 vCPUs (AMD EPYC).", "a search for a step's saddles with the learned potential PET-MAD (116 atoms): 1,072 s on 16 vCPUs (Intel Xeon).", "rev-vdW-DF2 search for a saddle and its ends in our DFT code, with the learned potential PET-MAD choosing the steps, 2 runs (116 atoms): 1,278 to 5,891 s each on 16 vCPUs (AMD EPYC, Intel Xeon).", "rev-vdW-DF2 relaxation of a slab in our DFT code (96 atoms): 107 s on 16 vCPUs (Intel Xeon).", "rev-vdW-DF2 single point on a slab in our DFT code, with a search for lower electronic states, 3 runs (96 to 116 atoms): 45 to 505 s each on 16 vCPUs (AMD EPYC, Intel Xeon).", "r²SCAN+rVV10 single point on a slab in our DFT code, with a search for lower electronic states, 2 runs (96 to 116 atoms): 422 to 501 s each on 16 vCPUs (Intel Xeon).", "optB88-vdW single point on a slab in our DFT code, with a search for lower electronic states, 2 runs (96 to 116 atoms): 58 to 103 s each on 16 vCPUs (AMD EPYC, Intel Xeon).", "RPBE single point on a slab in our DFT code, with a search for lower electronic states, 2 runs (96 to 116 atoms): 39 to 196 s each on 16 vCPUs (AMD EPYC, Intel Xeon).", "searches for saddles and their ends with a learned potential, and not DFT (116 atoms): 18 s on one shared H100.", "rev-vdW-DF2 force constants of an adsorbate by finite differences in our DFT code, 4 runs (116 atoms): 1,040 to 3,118 s each on 16 vCPUs (AMD EPYC, Intel Xeon)."]}